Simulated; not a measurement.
{"formula": "Sc2CoAu", "space_group": "P4/mmm", "property": "electric field gradients and quadrupole couplings", "method": {"name": "r²SCAN", "program": "dft", "known_error": "These runs use the DFT code's usual PAW data, as the ground state did."}, "notes": ["The gradients are for atoms at rest. Vzz is the tensor's principal value of largest size. A coupling is the size of eQVzz/h, for the isotope's tabulated quadrupole moment Q (Stone, IAEA, INDC(NDS)-0833, 2021).", "Spin–orbit coupling is left out, which can move the gradients at and beside Au. In our tests it moved some heavy elements' by next to nothing, and Bi's in Bi₂Se₃ by over half.", "The gradients are those of the magnetic state, whose order, uneven filling of the orbitals or slight distortion can give a site a gradient or an asymmetry that the structure's symmetry forbids. Where it makes a site's atoms differ, the largest is given. An NQR line leaves out the hyperfine field of that order, which would split it.", "The remaining notes are on the crystal's structure and ground state.", "r²SCAN can give a metal moments that are too large, or that the real one lacks, and can choose the wrong order."], "caution": "Some of these results are doubtful; see the notes after them.", "structure": {"cell": {"a": 3.232, "c": 6.707}, "sites": [["Sc", "2g", 0, 0, 0.2288], ["Co", "1c", 0.5, 0.5, 0], ["Au", "1d", 0.5, 0.5, 0.5]], "relaxed_in": "r²SCAN", "starting_structure": "a calculated one from the Alexandria database"}, "values": {"sites": {"Sc": {"Vzz_1e21_V_per_m2": 0.23, "asymmetry": 0.0, "isotope": "45Sc", "quadrupole_coupling_size_MHz": 1.22, "highest_NQR_line_MHz": 0.262}, "Co": {"Vzz_1e21_V_per_m2": 1.56, "asymmetry": 0.0, "isotope": "59Co", "quadrupole_coupling_size_MHz": 15.9, "highest_NQR_line_MHz": 3.4}, "Au": {"Vzz_1e21_V_per_m2": -21.4, "asymmetry": 0.0, "Vzz_axis": "along c", "isotope": "197Au", "quadrupole_coupling_size_MHz": 283, "highest_NQR_line_MHz": 141}}}, "ground_state": {"method": "r²SCAN", "program": "dft", "energy_above_hull_meV_per_atom": 0, "magnetic_order": "antiferromagnetic"}, "notes_on_the_results": {"notes": ["By Löwdin's projections in the DFT code, Au's d orbitals hold 9.61 electrons, and dxy + dx²−y² − (dxz + dyz)/2 − dz² is +0.03, with z along the axis of Vzz. These counts move charge from anions to cations, so they compare only between sites with like neighbours, and to about 0.03 electron. A positive imbalance makes Vzz more positive, but uneven p orbitals, which aren't counted, often outweigh it.", "The gradient at Au is less sure than the known error says. Those of linear gold(I) were 11 to 38% too small, and those of square-planar gold(III) up to 1.9 mm/s off, most of all where the measured one is near zero.", "At Sc and Co, a coarser mesh of k-points may change the gradient by up to a quarter, or by 0.04 × 10²¹ V/m² where it is small.", "The remaining notes are on the crystal's structure and ground state.", "Against the structure on which the magnetic orders were first compared, the lowest one's relaxation strains the crystal by up to 3.1%."]}, "run_times": {"this_property": ["r²SCAN single point with electric field gradients (8 atoms, 2,704 k-points, spin-polarised): 39 s on 16 vCPUs (Intel Xeon).", "r²SCAN single point with electric field gradients on a coarser k-mesh as a check (8 atoms, 1,350 k-points, spin-polarised): 4.7 min on 4 vCPUs (Intel Xeon).", "r²SCAN single point (8 atoms, 1,536 k-points, spin-polarised): 27 s on 16 vCPUs (AMD EPYC).", "Together these used 36 vCPU-minutes."]}}